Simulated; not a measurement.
{"formula": "LaAuBi", "space_group": "C2/m", "property": "optical response and colour of a metal", "method": {"name": "r²SCAN+rVV10", "program": "dft", "known_error": "In our tests on 21 metals, its reflectance near 633 nm missed the measured one by 4 percentage points in the median, but by 19 to 28 in copper, TiN and AuAl₂, and in an earlier test by 38 in VN."}, "notes": ["The spectrum is that of independent particles, without local fields or spin–orbit coupling. The free electrons' damping isn't calculated, but taken as 0.1 eV. The transitions between bands are smeared by 0.1 eV, and their lifetimes, which would smooth peaks and dips, are left out.", "A reflectance is a flat surface's at normal incidence, and the colour is that of its mirror reflection in daylight. They and ε are means over polarisations. The film is free-standing and has that mean ε, and the sunlight is AM1.5G. The sphere is far smaller than the wavelength, and a value for a range is a mean over photon energy.", "r²SCAN+rVV10 puts the filled d bands of Au too high, so any transitions from them begin too low, in a true metal by some tenths of an eV. r²SCAN+rVV10 misplaces the f levels of La, so the transitions from or to them are unreliable.", "The lowest plasmon is taken as the first energy at which ε₁ rises through zero with an ε₂ under 2, or under 5 if that zero is sharp. The strongest peak of energy loss can lie far higher. Over 8 eV ε₁ often grazes zero, so the plasmon can be many eV wide, and another zero could have counted. Its energy hasn't been tested against measurement."], "caution": "The crystal's structure or ground state is in some doubt; see the notes after the results.", "structure": {"cell": {"a": 12.055, "b": 4.541, "c": 7.638, "beta": 127.62}, "sites": [["La", "4i", 0.0449, 0, 0.2873], ["Au", "4i", 0.362, 0, 0.9152], ["Bi", "4i", 0.3206, 0, 0.2846]], "relaxed_in": "r²SCAN+rVV10", "starting_structure": "a calculated one from the Alexandria database"}, "values": {"unscreened_plasma_energy_of_free_electrons_eV": 1.99, "least_unscreened_plasma_energy_over_polarisations_eV": 1.55, "polarisation_of_plasmon_and_onset": "in the direction in which the crystal conducts best", "lowest_plasmon_eV": 11.33, "interband_onset_eV": null, "reflectance_percent": {"450 nm": 51, "550 nm": 51, "633 nm": 55, "650 nm": 54}, "permittivity_at_633_nm": {"ε1": 6.1, "ε2": 26}, "interband_ε2": {"0.5 eV": 28, "0.75 eV": 25, "1 eV": 21, "1.25 eV": 21, "1.5 eV": 25, "2 eV": 25, "3 eV": 17, "5 eV": 7.5}, "colour_CIELAB": {"L*": 77, "a*": 2, "b*": 1, "C*": 3}, "sunlight_absorbed_by_an_opaque_piece_percent": 48, "daylight_through_a_10_nm_film_percent": 21, "width_of_hyperbolic_range_eV": 0.0, "absorption_of_a_small_sphere_in_water_um2_per_um3": {"400 to 700 nm": 12, "700 to 1350 nm": 3.7}, "mean_interband_ε2_from_800_to_2500_nm": 23}, "ground_state": {"method": "r²SCAN+rVV10", "program": "dft", "energy_above_hull_meV_per_atom": 109, "magnetic_order": "none"}, "notes_on_the_results": {"notes": ["The free electrons' plasma energy is 1.99 eV (2.5 nearly perpendicular to the bc plane, 1.9 along b and 1.5 at 3° from c). The plasmon is given for light polarised in the direction in which the crystal conducts best. That polarisation's ε₁ first rises through zero at 0.39 eV, but with an ε₂ of 65 that is too damped to count as a plasmon. The lowest zero that is sharp, or has little loss, is the plasmon at 11.33 eV.", "Up to 8 eV, the mean ε₂ of the transitions between bands has a local peak of 26 at 1.8 eV. For light polarised in the direction in which the crystal conducts best, the ε₂ of the transitions between bands is already over 1 at 0.3 eV, the lowest energy that is looked at, so no onset is given. A clear window, in which it stays under 1 just above the plasmon, is looked for only where the plasmon lies under 5 eV.", "At 633 nm, depending on the polarisation, the reflectance runs from 53 to 56%, a contrast of 3 points.", "The absorption of a small sphere of it in water has no strong, clear peak between 0.5 and 5 eV, but rises to 64 μm² per μm³ by 5 eV. The sphere's plasmon needs ε₁ near −3.5 and a small ε₂.", "From 2.69 eV to 3.21 eV, ε₁ is negative for one polarisation and positive for another, and that is the widest of several such stretches. But to count as hyperbolic it has to be larger in size than ε₂ in both, and no such range is 0.05 eV wide. Within that stretch it comes nearest at 3.03 eV, where ε is −1.9 + 17i at 49° from a and 2.0 + 17i along b.", "The remaining notes are on the crystal's structure and ground state.", "Another structure of this formula, one built by analogy with a form of LaAuSb, in space group P6_3/mmc, lies 78 meV per atom below the crystal."]}, "run_times": {"this_property": ["r²SCAN+rVV10 single point with independent-particle optics (6 atoms, 360 k-points, 116 bands, k·p interpolation between the k-points): 2.2 min on 4 vCPUs (Intel Xeon)."]}}